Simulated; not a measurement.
{"formula": "Pt9Cu2Au", "space_group": "P4/mmm", "property": "relaxed structure and formation energy", "method": {"name": "r²SCAN", "program": "dft", "known_error": "On alloys and other crystals with few anions or none in our tests, it missed measured formation enthalpies by 0.05 eV per atom and volumes by 1.5% on average. Its competing phases and elements may have used any of our builds. Put on one zero, their energies agreed within 0.13 meV per atom in nine of ten, but about one magnetic run in fifty ended in another state."}, "notes": ["A learned potential took the relaxation's first steps, and DFT finished it. No distortion of lower symmetry was looked for, except any that an order of spins or orbitals brings, so the crystal may be unstable against one.", "The values with spin–orbit coupling rest on a further run, with no atom moved. All the others leave it out.", "The hull is built from a list of measured and predicted phases of these elements, in the same method. Most of those were relaxed by a learned potential and then loosely by DFT, which in a few left the potential's cell as it was.", "In our tests the cohesive energies of 22 transition metals missed by 0.4 eV per atom on average, and a compound carries its elements' errors in proportion.", "The states at the Fermi level are averaged over about 0.1 eV.", "A label such as Pt1 counts that element's sites, in the structure's order.", "The formation energy is relative to fcc Pt, fcc Cu and fcc Au.", "Our list of phases has no other structure of this formula, so none was compared."], "structure": {"cell": {"a": 3.903, "c": 11.719}, "sites": [["Pt", "1a", 0, 0, 0], ["Pt", "2e", 0, 0.5, 0.5], ["Pt", "2g", 0, 0, 0.338], ["Pt", "4i", 0, 0.5, 0.1759], ["Cu", "2h", 0.5, 0.5, 0.3367], ["Au", "1c", 0.5, 0.5, 0]], "relaxed_in": "r²SCAN", "before_relaxation": {"source": "a calculated one from the Alexandria database", "space_group": "P4/mmm", "cell": {"a": 3.937, "c": 11.87}, "sites": [["Pt", "1a", 0, 0, 0], ["Pt", "2e", 0, 0.5, 0.5], ["Pt", "2g", 0, 0, 0.3383], ["Pt", "4i", 0, 0.5, 0.176], ["Cu", "2h", 0.5, 0.5, 0.337], ["Au", "1c", 0.5, 0.5, 0]]}}, "values": {"formation_energy_eV_per_atom": -0.075, "energy_above_hull_meV_per_atom": 25, "cohesive_energy_eV_per_atom": 5.27, "band_gap_eV": 0.0, "states_at_fermi_level_per_eV_per_atom": 0.77, "unenhanced_sommerfeld_coefficient_mJ_per_K2_per_mol_of_atoms": 1.81, "density_g_per_cm3": 19.35, "volume_Å3_per_atom": 14.87, "magnetic_order": "none", "formation_energy_with_spin_orbit_eV_per_atom": -0.065, "band_gap_with_spin_orbit_eV": 0.0, "states_at_fermi_level_with_spin_orbit_per_eV_per_atom": 0.84, "dimensions_of_bonding": 3, "is_polar": false, "nearest_neighbours_Å": {"Pt–Cu": 2.71, "Pt–Pt": 2.72, "Pt–Au": 2.76}, "neighbours": {"Pt1": "4 Au at 2.76 Å and 8 Pt at 2.84 Å [cuboctahedron]", "Pt2": "8 Pt (4 at 2.72 and 4 at 2.76 Å) and 4 Cu at 2.73 Å [cuboctahedron]", "Pt3": "8 Pt at 2.72 Å and 4 Cu at 2.76 Å [cuboctahedron]", "Pt4": "2 Cu at 2.71 Å, 8 Pt (2 at 2.72, 4 at 2.76 and 2 at 2.84 Å) and 2 Au at 2.84 Å [cuboctahedron]", "Cu": "12 Pt (4 at 2.71, 4 at 2.73 and 4 at 2.76 Å) [cuboctahedron]", "Au": "12 Pt (4 at 2.76 and 8 at 2.84 Å) [cuboctahedron]"}, "shortest_distances_of_other_pairs_Å": {"Cu–Cu": 3.83, "Au–Au": 3.9, "Cu–Au": 3.95}, "lowest_mixture_of_other_formulas": [{"formula": "Pt7Cu", "space_group": "Fm-3m", "share_of_atoms": 0.5, "formation_energy_eV_per_atom": -0.082, "structure_is_from": "the Materials Project"}, {"formula": "Pt3Cu", "space_group": "Cmmm", "share_of_atoms": 0.417, "formation_energy_eV_per_atom": -0.141, "structure_is_from": "Alexandria"}, {"formula": "Au", "share_of_atoms": 0.083}], "energy_above_that_mixture_meV_per_atom": 25}, "notes_on_the_results": {"notes": ["No lower state came from starting with parallel or opposed spins."]}, "run_times": {"relaxation_and_ground_state": ["The learned potential PET-MAD, first guess at the structure, which DFT may not use (12 atoms): 10 s on 4 vCPUs (AMD EPYC).", "r²SCAN single point, 11 runs (12 atoms): from 13 s (243 k-points, light settings) to 55 s (243 k-points, spin-polarised, light settings) on 4 vCPUs (Intel Xeon), summing to 5.4 min.", "r²SCAN single point, 2 runs (12 atoms, 243 k-points, spin-polarised, light settings): 8 to 43 s each on 16 vCPUs.", "r²SCAN relaxation, 2 runs (12 atoms, 4 steps): 6 s (196 k-points) and 16 s (486 k-points) on 16 vCPUs.", "r²SCAN single point with band energies (12 atoms, 256 k-points, bands at 126 k-points): 23 s on 16 vCPUs (Intel Xeon).", "r²SCAN single point with density of states (12 atoms, 128 k-points, 1,024-point k-mesh for the density of states): 33 s on 4 vCPUs (Intel Xeon).", "r²SCAN+SOC single point with density of states (12 atoms, 128 k-points, 1,024-point k-mesh for the density of states): 23 s on 16 vCPUs (AMD EPYC).", "Together these used 56 vCPU-minutes."]}}